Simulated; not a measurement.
{"formula": "Zr5Mn", "space_group": "C2/m", "property": "Bader charges", "method": {"name": "r²SCAN, with Bader's analysis of the density", "program": "our DFT code", "known_error": "In our tests on over 100 crystals, our DFT code's and VASP's mean charges of an element differed by 0.01 e in the median, and by about 0.3 e at most, in perchlorates, where our DFT code's match a calculation with all the electrons."}, "notes": ["Sites are numbered by element in the order of the structure's list, and are given only where an element's atoms differ by 0.05 e or more.", "A Bader charge is not an oxidation state: in a salt it's usually smaller, and in an alloy it also counts how the atoms share the space.", "Our own script averages the atoms' charges, and gives any maximum of the density on a bond between two like atoms of a non-metal or metalloid to those atoms.", "Electrons between the atoms, as in an electride, count as an atom's unless the density has a maximum there.", "The remaining notes are on the crystal's structure and ground state.", "r²SCAN can give a metal moments that are too large, or that the real one lacks, and can choose the wrong order."], "structure": {"cell": {"a": 11.102, "b": 3.466, "c": 7.196, "beta": 109.93}, "sites": [["Zr", "2a", 0, 0, 0], ["Zr", "4i", 0.3294, 0, 0.1824], ["Zr", "4i", 0.3491, 0, 0.6454], ["Mn", "2c", 0, 0, 0.5]], "relaxed_in": "r²SCAN", "starting_structure": "a calculated one from the Alexandria database"}, "values": {"mean_charges_e": {"Zr": 0.23, "Mn": -1.16}, "charges_of_unlike_sites_e": {"Zr1": 0.19, "Zr2": 0.28, "Zr3": 0.2}, "mean_basin_volumes_Å3": {"Zr": 21.6, "Mn": 22.1}}, "ground_state": {"method": "r²SCAN", "program": "our DFT code", "energy_above_hull_meV_per_atom": 119, "magnetic_order": "ferromagnetic"}, "run_times": {"this_property": ["Our DFT code, r²SCAN single point with Bader charges (6 atoms, 800 k-points, spin-polarised): 29 s on 16 vCPUs (AMD EPYC)."]}}